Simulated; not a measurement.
{"series": "C adatoms on metals' hcp (10-10) faces", "what_changes": "the substrate's metal", "about": "These values are gathered from the members' own records, and the series may have further members that aren't given here. A pair of members is compared in the methods that have both. The methods disagree on it if two put it in opposite orders, each by more than any stated margin, and it's otherwise too close to tell if one is within that margin. Signs are counted likewise. A percentage is null where the mean size is within the margin. Agreement between methods doesn't show that they're right.", "quantities": [{"quantity": "barrier for hopping, in the easiest direction, in eV", "methods_and_checks": ["Plane-wave PAW in the DFT code. Sites and paths were searched on a learned potential that was corrected to each member's first method, and were converged in every semilocal one, while any hybrid's values are single points. A barrier for hopping is the highest saddle on the lowest route that was found from the adatom's lowest site to a copy of it, less that site's energy. On flat faces, mostly of metals, r²SCAN+rVV10's barriers have a median error of 26% against 87 measurements, which misses our mark of 20%."], "members": [{"member": "Co(10-10)", "RPBE": 0.582, "r²SCAN+rVV10": 0.603}, {"member": "Ru(10-10)", "note": "Its own record lists a doubt.", "PBEsol": 0.803, "r²SCAN+rVV10": 0.724, "RPBE": 0.684}], "agreement": {"margin": 0.02, "r²SCAN+rVV10 against RPBE": {"on_each_member's_sign": {"agree": 2, "disagree": 0}, "on_each_pair's_order": {"agree": 1, "disagree": 0}, "mean_difference": 0.0305, "mean_absolute_difference_as_percent_of_the_mean_size": 4.8, "mean_absolute_difference_in_changes_between_members_as_percent_of_their_mean_size": 18.6}}}, {"quantity": "adsorption energy, in eV", "methods_and_checks": ["Plane-wave PAW in the DFT code. Sites and paths were searched on a learned potential that was corrected to each member's first method, and were converged in every semilocal one, while any hybrid's values are single points. An adsorption energy is from the clean slab and the free atom, and is negative where the atom binds. Against 26 measured adsorption energies of metal atoms, nearly all on metals, r²SCAN+rVV10's median error is 26% (0.53 eV; always guessing the measured median gives 15%), and it binds too strongly in 21. That misses our mark of 10%."], "members": [{"member": "Co(10-10)", "RPBE": -6.683, "r²SCAN+rVV10": -6.774}, {"member": "Ru(10-10)", "note": "Its own record lists a doubt.", "PBEsol": -7.974, "r²SCAN+rVV10": -7.282, "RPBE": -6.941}], "agreement": {"margin": 0.02, "all methods": {"on_each_member's_sign": {"agree": 2, "disagree": 0}, "on_each_pair's_order": {"agree": 1, "disagree": 0}}, "r²SCAN+rVV10 against RPBE": {"on_each_member's_sign": {"agree": 2, "disagree": 0}, "on_each_pair's_order": {"agree": 1, "disagree": 0}, "mean_difference": -0.216, "mean_absolute_difference_as_percent_of_the_mean_size": 3.2, "mean_absolute_difference_in_changes_between_members_as_percent_of_their_mean_size": 96.9}}}]}